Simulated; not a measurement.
{"formula": "Y2Ru3Ir", "space_group": "R-3m", "property": "plasma frequency and Fermi velocity", "method": {"name": "r²SCAN", "program": "The DFT code and BoltzTraP2 26.3.1", "known_error": "In our tests on 28 metals, its plasma frequencies missed the measured ones by 13% in the median and were mostly too high, most of all in the magnets Fe and FeSn, at 1.7 and 2.6 times the measured."}, "notes": ["BoltzTraP2 interpolated the bands from 5538 irreducible k-points. The sums over the Fermi surface are at 300 K, without spin–orbit coupling. The plasma frequency is Drude's, unscreened. All electrons are taken to have one mean free path λ, which isn't calculated. Correlations that make electrons heavier are left out.", "These are the figures of the magnetic order that is given, and can change much with that order."], "caution": "The crystal's structure or ground state is in some doubt; see the notes after the results.", "values": {"plasma_frequency_eV": 3.19, "rms_fermi_velocity_1e5_m_per_s": 2.99, "resistivity_times_mean_free_path_1e-16_ohm_m2": 17.6, "lowest_plasma_frequency_eV": 2.65, "highest_plasma_frequency_eV": 3.42, "resistivity_times_mean_free_path_along_best_axis_1e-16_ohm_m2": 15.4, "resistivity_times_mean_free_path_along_worst_axis_1e-16_ohm_m2": 24.4}, "structure": {"cell": {"a": 5.242, "c": 13.384}, "sites": [["Y", "6c", 0, 0, 0.3768], ["Ru", "9d", 0.5, 0, 0.5], ["Ir", "3a", 0, 0, 0]], "relaxed_in": "r²SCAN", "starting_structure": "a calculated one from the Alexandria database"}, "ground_state": {"method": "r²SCAN", "program": "dft", "energy_above_hull_meV_per_atom": 22, "magnetic_order": "antiferromagnetic", "kind_of_order_is_decided_in_this_method": false}, "notes_on_the_results": {"notes": ["The plasma frequency is 3.42 eV in the ab plane and 2.65 along c, with a root mean square of 3.19. On their own k-mesh, these sums have 0.77 states per eV and atom at the Fermi level.", "The resistivity times λ is 15.4 × 10⁻¹⁶ Ω m² in the ab plane and 24.4 along c, with a harmonic mean of 17.6.", "The remaining notes are on the crystal's structure and ground state.", "The crystal lies 22 meV per atom above another structure of this formula, one built by analogy with a form of Y₂IrAl₃, in space group P6_3/mmc.", "The magnetic order is undecided, since the lowest states are too close to rank with confidence. Only some starts reach its moments, and DFT often gives such a metal moments that the real one lacks, so this one's may not be real."]}, "run_times": {"this_property": ["r²SCAN single point with band energies, 26 runs (12 atoms, 512 k-points, spin-polarised): from 13 s (bands at 48 k-points) to 1.7 min (bands at 462 k-points) on 16 vCPUs, summing to 21 min.", "BoltzTraP2, band interpolation and Boltzmann transport, 5 runs (12 atoms, 28 bands): from 5 s (48 irreducible k-points) to 42 s (1,943 irreducible k-points) on 4 vCPUs (AMD EPYC), summing to 70 s.", "BoltzTraP2, band interpolation and Boltzmann transport (12 atoms, 28 bands, 5,538 irreducible k-points): 2.0 min on 32 vCPUs (AMD EPYC).", "Together these used 6.8 vCPU-hours."]}}